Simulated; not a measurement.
{"formula": "TiFeCoGa", "space_group": "F-43m", "property": "effective masses", "method": {"name": "r²SCAN without spin–orbit coupling or phonons, as the bare bands' conductivity masses, averaged over each edge's carriers at 300 K", "program": "The DFT code and BoltzTraP2 26.3.1", "known_error": "Our tests don't cover masses that fail their checks, or that are from a gap under 0.1 eV."}, "notes": ["Carrier masses, by BoltzTraP2 on the DFT code's bands in r²SCAN without spin–orbit coupling, whose gap is 0.09 eV. They are averaged over the carriers in all of a band edge's valleys at 300 K, with one relaxation time. Below, k is in the reciprocal axes of the conventional cell. The figures in these notes are only a guide, and aren't given as values.", "The remaining notes are on the crystal's structure and ground state.", "r²SCAN puts the magnetic metals Cr, Fe and Co too low in energy beside many of their compounds, so one that has been made can seem unstable, most of all where that element is among its competing phases.", "In an intermetallic compound, boride, carbide or silicide of a transition metal, the gap in r²SCAN can be too wide as well as too narrow."], "caution": "Some of these results are doubtful; see the notes after them.", "values": {"electron_mass_mₑ": null, "hole_mass_mₑ": null}, "structure": {"cell": {"a": 5.758}, "sites": [["Ti", "4a", 0, 0, 0], ["Fe", "4c", 0.25, 0.25, 0.25], ["Co", "4d", 0.75, 0.75, 0.75], ["Ga", "4b", 0.5, 0.5, 0.5]], "relaxed_in": "r²SCAN", "starting_structure": "a calculated one from the Materials Project"}, "ground_state": {"method": "r²SCAN", "program": "dft", "energy_above_hull_meV_per_atom": 43, "magnetic_order": "none"}, "notes_on_the_results": {"notes": ["Electrons, whose edge lies at a point near k = (0.42, 0, 0): 0.82 mₑ in all directions. Their band comes within 0.02 eV of that edge at Γ, where the gap counts as direct. Their density-of-states mass, with all bands and valleys, is 6.48 mₑ. At the edge's own wavevector, the next band lies 0.68 eV higher. Among the states within 0.1 eV of the edge, that vertical distance falls to zero.", "Holes, whose edge lies at Γ: 0.28 mₑ in all directions. Their density-of-states mass, with all bands and valleys, is 0.74 mₑ. Three bands meet at the edge.", "With a gap under 0.1 eV the masses are unsure, since a slight error in the levels could close it, or change a light mass greatly."]}, "run_times": {"this_property": ["r²SCAN single point with band energies, 7 runs (4 atoms, 1,024 k-points): from 7 s (bands at 1 k-point) to 13 s (bands at 241 k-points) on 4 vCPUs (AMD EPYC), summing to 73 s.", "BoltzTraP2, band interpolation and Boltzmann transport (4 atoms, 5 bands, 678 irreducible k-points): 49 s on 4 vCPUs (Intel Xeon).", "Together these used 8.1 vCPU-minutes."]}}